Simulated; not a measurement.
{"formula": "AuAsP2O8", "space_group": "C2/m", "property": "Mössbauer parameters", "of": {"nucleus": "197Au"}, "method": {"name": "r²SCAN", "program": "dft", "known_error": "Those of linear gold(I) were 11 to 38% too small, and those of square-planar gold(III) up to 1.9 mm/s off, most of all where the measured one is near zero."}, "notes": ["Spin–orbit coupling is left out, which can move the gradients at and beside Au. In our tests it moved some heavy elements' by next to nothing, and Bi's in Bi₂Se₃ by over half.", "The line was fitted to shifts from −1.47 to +2.45 mm/s, so one outside that range may be further off.", "The remaining notes are on the crystal's structure and ground state.", "In our tests on compounds of Rh, Ir, Pd, Pt or Au with oxygen or a halogen, the gap in r²SCAN was typically 30 to 50% narrower than HSE06's, which may itself be too wide.", "With spin–orbit coupling a gap in r²SCAN is usually too narrow, so it needn't be nearer the real one than the gap without."], "values": {"sites": {"Au": {"isomer_shift_mm_per_s": null, "quadrupole_splitting_mm_per_s": -2.93, "Vzz_1e21_V_per_m2": -27.6, "asymmetry": 0.1, "Vzz_axis": "towards a neighbouring O"}}}, "structure": {"cell": {"a": 7.888, "b": 5.004, "c": 8.444, "beta": 99.98}, "sites": [["Au", "2a", 0, 0, 0], ["As", "2c", 0, 0, 0.5], ["P", "4i", 0.3206, 0, 0.3192], ["O", "4i", 0.2163, 0, 0.4584], ["O", "4i", 0.2267, 0, 0.1517], ["O", "8j", 0.0585, 0.2512, 0.6552]], "relaxed_in": "r²SCAN", "starting_structure": "a calculated one from the Alexandria database"}, "ground_state": {"method": "r²SCAN", "program": "dft", "energy_above_hull_meV_per_atom": 49, "magnetic_order": "none"}, "notes_on_the_results": {"notes": ["The parameters are for atoms at rest. Velocities are for the γ ray of 77.3 keV. The splitting has the sign of eQVzz, for the ground level's tabulated quadrupole moment Q of +547 mb (Stone, IAEA, INDC(NDS)-0833, 2021).", "At Au the isomer shift comes out as −1.87 mm/s.", "By Löwdin's projections in the DFT code, Au's d orbitals hold 9.61 electrons, and dxy + dx²−y² − (dxz + dyz)/2 − dz² is +0.37, with z along the axis of Vzz. These counts move charge from anions to cations, so they compare only between sites with like neighbours, and to about 0.03 electron. A positive imbalance makes Vzz more positive, but uneven p orbitals, which aren't counted, often outweigh it.", "The isomer shift is against a source in Pt, from the density at the nucleus by a straight line that is fitted to the measured shifts of 12 sites. It misses those by nearly a fifth of their range, so the shift isn't given as a value."]}, "run_times": {"this_property": ["r²SCAN single point with electric field gradients (12 atoms, 256 k-points): 17 s on 4 vCPUs (Intel Xeon).", "r²SCAN single point (12 atoms, 256 k-points): 22 s on 4 vCPUs (AMD EPYC).", "Together these used 2.6 vCPU-minutes."]}}